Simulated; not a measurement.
{"formula": "RbGaMo2O8", "space_group": "P-3m1", "property": "Bader charges", "method": {"name": "r²SCAN, with Bader's analysis of the density", "program": "our DFT code", "known_error": "In our tests on over 100 crystals, our DFT code's and VASP's mean charges of an element differed by 0.01 e in the median, and by about 0.3 e at most, in perchlorates, where our DFT code's match a calculation with all the electrons."}, "notes": ["Sites are numbered by element in the order of the structure's list, and are given only where an element's atoms differ by 0.05 e or more.", "A Bader charge is not an oxidation state: in a salt it's usually smaller, and in an alloy it also counts how the atoms share the space.", "Our own script averages the atoms' charges, and gives any maximum of the density on a bond between two like atoms of a non-metal or metalloid to those atoms.", "The remaining notes are on the crystal's structure and ground state.", "In a wide-gap oxide of Ti, V, Nb, Ta, Mo or W, the gap in r²SCAN is typically 0 to 15% below the measured edge of absorption, by our tests."], "values": {"mean_charges_e": {"Rb": 0.9, "Ga": 2.13, "Mo": 2.74, "O": -1.07}, "charges_of_unlike_sites_e": {"O1": -0.95, "O2": -1.1}, "mean_basin_volumes_Å3": {"Rb": 25.5, "Ga": 6.7, "Mo": 11.6, "O": 17.8}}, "structure": {"cell": {"a": 5.65, "c": 7.484}, "sites": [["Rb", "1a", 0, 0, 0], ["Ga", "1b", 0, 0, 0.5], ["Mo", "2d", "1/3", "2/3", 0.2721], ["O", "2d", "1/3", "2/3", 0.0422], ["O", "6i", 0.1605, 0.8395, 0.345]], "relaxed_in": "r²SCAN", "starting_structure": "a calculated one from the Open Quantum Materials Database"}, "ground_state": {"method": "r²SCAN", "program": "our DFT code", "energy_above_hull_meV_per_atom": 0, "magnetic_order": "none"}, "notes_on_the_results": {"notes": ["The basins leave out 4% of the cell, where the density is under 0.001 electrons per bohr³."]}, "run_times": {"this_property": ["Our DFT code, r²SCAN single point with Bader charges (12 atoms, 240 k-points): 21 s on 4 vCPUs (Intel Xeon)."]}}